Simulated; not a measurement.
{"formula": "MnPd8In2", "space_group": "C2/m", "property": "altermagnetism and spin splitting", "method": {"name": "r²SCAN", "program": "dft", "known_error": "Its classing of a given order agreed with a second analysis for all 137 antiferromagnets in our tests, so it is as sure as the calculated order and structure."}, "notes": ["The remaining notes are on the crystal's structure and ground state.", "r²SCAN can give a metal moments that are too large, or that the real one lacks, and can choose the wrong order."], "structure": {"cell": {"a": 14.097, "b": 4.086, "c": 6.312, "beta": 107.23}, "sites": [["Mn", "2a", 0, 0, 0], ["Pd", "4i", 0.0932, 0, 0.4515], ["Pd", "4i", 0.1746, 0, 0.9118], ["Pd", "4i", 0.3605, 0, 0.8139], ["Pd", "4i", 0.4611, 0, 0.2719], ["In", "4i", 0.2794, 0, 0.3426]], "relaxed_in": "r²SCAN", "starting_structure": "a calculated one from the Alexandria database"}, "values": {"is_altermagnet": false, "largest_spin_moment_within_a_sphere_μB": 4.23}, "ground_state": {"method": "r²SCAN", "program": "dft", "energy_above_hull_meV_per_atom": 57, "magnetic_order": "antiferromagnetic"}, "notes_on_the_results": {"notes": ["In the calculated order, spins are parallel out to 6.31 Å, and opposed in all of the Mn–Mn pairs at 7.34 Å and in none at 7.52 Å. The real crystal's pattern can be another.", "It isn't an altermagnet, since a translation takes one spin's atoms to the other's, which makes the two spins' bands the same at every k-point. None of the orders that were searched is one."]}}